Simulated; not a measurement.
{"formula": "K3TiF6", "space_group": "P-1", "property": "Bader charges", "method": {"name": "r²SCAN+U (U = 1.4 eV on Ti), with Bader's analysis of the density", "program": "our DFT code", "known_error": "In our tests on over 100 crystals, our DFT code's and VASP's mean charges of an element differed by 0.01 e in the median, and by about 0.3 e at most, in perchlorates, where our DFT code's match a calculation with all the electrons."}, "notes": ["A Bader charge is not an oxidation state: in a salt it's usually smaller, and in an alloy it also counts how the atoms share the space.", "Our own script averages the atoms' charges, and gives any maximum of the density on a bond between two like atoms of a non-metal or metalloid to those atoms.", "The remaining notes are on the crystal's structure and ground state.", "In our tests on five chlorides and bromides, the gap in r²SCAN with a U was up to 1.5 eV too narrow. We have tested no fluoride, whose gap may be several eV too narrow.", "r²SCAN+U can choose the wrong magnetic order, or give one to a crystal that really has none.", "A U can give moments to a compound with one d electron that really has none, as it does the metal SrVO₃, and VO₂, whose ions really pair."], "caution": "The crystal's structure or ground state is in some doubt; see the notes after the results.", "structure": {"cell": {"a": 6.004, "b": 6.252, "c": 6.123, "alpha": 91.17, "beta": 117.56, "gamma": 119.03}, "sites": [["K", "1a", 0, 0, 0], ["K", "2i", 0.495, 0.2578, 0.7264], ["Ti", "1g", 0, 0.5, 0.5], ["F", "2i", 0.0437, 0.8009, 0.3683], ["F", "2i", 0.0722, 0.6807, 0.8112], ["F", "2i", 0.4453, 0.6572, 0.6806]], "relaxed_in": "r²SCAN+U (U = 1.4 eV on Ti)", "starting_structure": "a calculated one from the Open Quantum Materials Database"}, "values": {"mean_charges_e": {"K": 0.9, "Ti": 2.19, "F": -0.82}, "mean_basin_volumes_Å3": {"K": 20.0, "Ti": 8.0, "F": 16.8}}, "ground_state": {"method": "r²SCAN+U", "program": "our DFT code", "energy_above_hull_meV_per_atom": 15, "magnetic_order": "ferromagnetic", "kind_of_order_is_decided_in_this_method": false}, "repeats": [{"of": "Bader's analysis", "report": ["The program critic2 divided VASP's r²SCAN+U density of our DFT code's structure among the atoms by Bader's method.", "VASP can't search for the lowest filling of the d orbitals, so it was started from the one that our DFT code found, and kept that.", "Bader charges, in e, as each element's mean: K +0.90, Ti +2.18 and F −0.81."]}], "notes_on_the_results": {"notes": ["The remaining notes are on the crystal's structure and ground state.", "The crystal lies 15 meV per atom above another structure of this formula, one built by analogy with a form of K₃TiCl₆, in space group P2_1/c.", "The magnetic order is undecided, since the lowest states are too close to rank with confidence."]}, "run_times": {"this_property": ["Our DFT code, r²SCAN+U single point with Bader charges (10 atoms, 210 k-points, spin-polarised): 21 s on 16 vCPUs (AMD EPYC)."]}}